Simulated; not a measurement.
{"formula": "Li2CN2", "space_group": "I4/mmm", "property": "point defect", "of": {"defect": "Si on N's site"}, "method": {"name": "r²SCAN supercell at one k-point, searched from several starting structures in PBEsol, corrected for its size, and set against HSE06's band edges", "program": "VASP 6.6.1, with our DFT code for the band edges and the permittivity, and pydefect 0.10.1 for the correction", "known_error": "Twenty-four acceptors' levels were 0.26 eV from measured ones on average, and mostly too deep; formation energies were 0.5 eV off for Schottky and Frenkel pairs, nearly all in halides, and a like calculation of neutral oxygen vacancies was 0.8 eV off."}, "notes": ["Charges from +3 to −1 were calculated, in a supercell of 80 atoms whose images lie 10.3 Å apart. There, at one mean-value k-point, away from Γ, VASP relaxed 16 defect structures with PBEsol, and then, with r²SCAN, the best at each charge that the defect held. A relaxation stops, often at its first step in the second functional, once it is predicted to gain under 4 meV more in the first or 8 meV in the second, and that gain is counted. One that runs out of steps may have up to 50 meV left. The size correction (after Kumagai and Oba) uses a static permittivity of 4.0 to 7.0 by axis.", "Each charge's spin was chosen at a k-point that splits degenerate levels, and in PBEsol unless another came close there, so a higher one may be the true one. Only the nearest neighbours are listed, so longer bonds may be left out.", "The remaining notes are on the crystal's structure and ground state.", "The gap in r²SCAN is typically 20 to 30% too narrow, by our tests."], "caution": "Some of these results are doubtful; see the notes after them.", "values": {"stable_charges": null, "transition_levels": null, "formation_energy_with_fermi_level_at_valence_band_top_eV": null, "formation_energy_with_fermi_level_in_mid_gap_eV": null}, "structure": {"cell": {"a": 3.656, "c": 8.705}, "sites": [["Li", "4d", 0, 0.5, 0.25], ["C", "2a", 0, 0, 0], ["N", "4e", 0, 0, 0.141]], "relaxed_in": "r²SCAN", "starting_structure": "a measured one from the Crystallography Open Database"}, "ground_state": {"method": "r²SCAN", "program": "our DFT code", "energy_above_hull_meV_per_atom": 0, "magnetic_order": "none"}, "notes_on_the_results": {"notes": ["The band edges are HSE06's, by our DFT code, 4.9 eV apart. Aligned by the mean electrostatic potential, HSE06's valence-band top lies 0.53 eV below r²SCAN's, and its conduction-band bottom 0.29 eV above r²SCAN's, whose gap is 4.07 eV with the supercell's settings. Unless it is said below, a deep level stays put while those edges move, so its depth changes by that edge's shift.", "The defect's levels aren't settled, since at a charge of +3 the whole cell rearranged. Started from the same rearrangement, the perfect supercell gains nothing that matters in PBEsol, so the rearrangement is the defect's own, and reaches too far for this cell.", "The study goes on without counting those runs of the defect, so none of the numbers below is settled. As the Fermi level rises through the gap, the defect's charge goes from +3 to +1, then 0, then −1. (+3/+1) lies 0.88 eV above the valence-band top and 4.01 eV below the conduction-band bottom. It takes more than one electron at once, but there the charge +2 lies 0.07 eV higher, so near that a negative U isn't shown. (+1/0) isn't settled: it comes out 1.14 eV above the valence-band top and 3.75 eV below the conduction-band bottom, but would move towards the trapped hole's level by as much as that one is too deep. The crossing (+1/−1) doesn't depend on that, and lies 2.33 eV above the valence-band top. (0/−1) lies 3.52 eV above the valence-band top and 1.37 eV below the conduction-band bottom: its hole traps itself on and around one Si (one with 1 C and 4 Li neighbours). That comes from the closed shell's own orbital, counted from the band edge, which avoids the self-interaction that spreads such a carrier. This level moves with that edge, so HSE06's shift is no part of its depth. A missing state could only deepen the acceptor level.", "At a charge of −1, it has 1 C at 1.72 Å and 4 Li at 2.51 Å, where N had 1 C at 1.23 Å and 4 Li at 2.06 Å, and lies 0.7 Å off the site, and one N atom has moved 1.2 Å away from the defect's site. At a charge of +1, with two unpaired electrons and 78% of the atoms' spin on one Si and one N, it has 1 C at 1.76 Å and 4 Li at 2.59 to 2.62 Å, where N had 1 C at 1.23 Å and 4 Li at 2.06 Å, and one C atom has moved 0.7 Å away from the defect's site. At a charge of +3, it has 2 N at 1.80 Å and 1 C at 1.93 Å, where N had 1 C at 1.23 Å, and lies 1.4 Å off the site, and one Li atom has moved 2.2 Å away from the defect's site. At a charge of 0 the defect has the trapped hole. 44% of its orbital is on one Si, with 26% on one N and 7% on one C nearby. The Si's bond to C, of 1.72 Å, lengthens by 0.01 Å, and its 4 bonds to Li, of 2.51 Å, lengthen by 0.01 Å.", "Formation energy, not settled: 4.84 eV with the Fermi level in mid-gap (1.93 eV at the valence-band top and 3.47 eV at the conduction-band bottom), under the conditions of growth that favour the defect most, with chemical potentials, counted from the elements at 0 K, of −1.77 eV for Si and −1.63 eV for N, in equilibrium with elemental C, solid Li₂SiN₂ from our own calculations and solid Li₅SiN₃ from our own calculations.", "At a charge of 0 the defect can capture an electron from the conduction-band bottom, which frees 1.37 eV. Its luminescence isn't settled, since its levels aren't, so these numbers are only for information. The atoms then move, by 2.4 amu^½ Å in mass-weighted distance, and give 0.71 eV to phonons, so the emission peaks at 0.66 eV. Of that relaxation, 0.37 eV is the correction for the cell's size, mostly for the ions' polarisation beyond it. The motion and its forces are only those within the cell. By the forces that set off that motion, the phonons' mean energy is 86 meV, and so the Huang–Rhys factor is 8.3. That makes the band 0.58 eV wide at half its height in the cold, and 0.60 eV at 300 K. The two states' parabolas cross 0.15 eV up, which is the classical barrier to capture without light. Any error in HSE06's gap passes into these energies.", "At a charge of +3 at least one starting structure didn't settle, or rearranged the whole cell, and is left out.", "These further numbers aren't settled. Another state at a charge of +3 isn't counted, since the whole cell rearranged. If it is counted, then by r²SCAN's own states, at +3, +2, +1, 0 and −1, without the trapped one, (+3/0) lies 1.70 eV above the valence-band top.", "The remaining notes are on the crystal's structure and ground state.", "Learned potentials relaxed some other structures of this formula and put them higher, and DFT didn't calculate them, so one may still be lower."]}, "run_times": {"this_property": ["Our DFT code, r²SCAN single point (5 atoms, 147 k-points): 4 s on 4 vCPUs (AMD EPYC).", "Our DFT code, HSE06 single point with band energies (5 atoms, 75 k-points, bands at 1 k-point): 4 s on 16 vCPUs (AMD EPYC).", "Our DFT code, r²SCAN single point with band energies (5 atoms, 432 k-points, bands at 4 k-points): 5 s on 4 vCPUs (AMD EPYC).", "Our DFT code, r²SCAN DFPT Γ-point phonons, permittivity and Born charges with their ground state (5 atoms, 147 k-points, further k-points of its own for the field's response): 12 s on 4 vCPUs (AMD EPYC).", "pydefect, finite-size charge corrections, 25 runs: 2 to 4 s each on 4 vCPUs (AMD EPYC), summing to 67 s.", "Its runs, timed or not, include those on the perfect crystal, and any on an element, but not those behind its hull of competing phases."]}}